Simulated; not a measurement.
{"material": "amorphous Nb₂O₅ on InSb", "family": "amorphous insulators on silicon, germanium and other cubic channels", "design": {"channel": "InSb", "host": "Nb", "guest": null, "share": 0.5, "nitrogen": 0}, "what": "one periodic stack of amorphous Nb₂O₅ and InSb(001), with two interfaces", "formula": "In48Nb50O137Sb40", "method": "A stack is periodic, with two abrupt interfaces on InSb(001), and has no native oxide, interlayer, hydrogen or fixed charge. Both of the channel's faces end in In. The insulator has just enough extra anions to take the electrons of the faces' cut bonds. The insulator was melted and quenched between the faces by the learned potential PET-MAD, with every mass set to 25 u, under restraints that keep the channel whole, its back bonds free of anions, the anions apart and the film unpolarised. Then r²SCAN relaxed it for up to about eight steps at one k-point, with the channel's inner planes held, and lined up the two sides by the potentials at their atoms. The insulator's edges are medians over 6 cells of the glass alone, which PET-MAD quenched and r²SCAN relaxed. They are from PBE0 with 1/ε∞ of exact exchange, in one snapshot of PET-MAD's zero-point and 300 K vibrations. The channel's edges are HSE06's at r²SCAN's lattice, with the valence edge raised as spin–orbit coupling raises r²SCAN's. The code is our DFT code, but for the channel's lattice and spin–orbit shift and the glass's ε∞, which are VASP's.", "check_against_measurements": {"summary": "This method failed its check, against internal photoemission from one group on 12 channels and photoemission from seven groups on silicon. Between channels, a change in the insulator's conduction edge over the channel's valence edge was 0.68 eV off (root mean square), where 0.5 was allowed and predicting no change gives 0.70. A change of insulator was 0.69 eV off for electrons, against 0.64, and 0.87 for holes, against 0.92. Without silica, both were about twice as far off as predicting no change. Against internal photoemission, the conduction edges of insulators other than silica lay 0.5 eV too low on silicon, on average, and 0.5 eV too high on germanium. Barriers for holes were 0.7 eV too high on average, and Al₂O₃'s and HfO₂'s on silicon 0.9 to 2.3 eV too high. Nine of the alloy channels weren't compared, SiGe among them. The channel's gap, which the barrier for electrons subtracts, is unchecked, as are the density, the permittivity and the bonds.", "properties": {}}, "caveats": ["The potential feels no long-range field, and it sets where the ions near the interface end up, and so the interface's dipole. Melting eight pairs again in r²SCAN moved their mean barriers by up to 0.7 eV, and the standard errors leave that out.", "A stack has a gap if r²SCAN gives it over 0.3 eV at its one k-point. The others are averaged in, and the mean is unsound if they are the majority.", "By our own rule, a cell is partly crystallised if its cations' strongest Bragg peak is over half a perfect crystal's. Glassy ones have 0.15 to 0.4 of it, and some lie between.", "The hybrid's gaps of these glasses can miss those of real films by about 2 eV either way. Silica's is 9.9 eV against a measured 8.9 (Afanas'ev and Stesmans, 2000)."], "caution": "Some of these results are doubtful; see the notes after them.", "this_stack": {"electron_barrier_ev": 1.857, "hole_barrier_ev": 3.394, "r2scan_gap_at_one_k_point_ev": 0.909}, "mean_of_all_stacks": {"electron_barrier_ev": 1.761, "hole_barrier_ev": 3.491, "percent_with_a_gap": 100.0}, "partly_crystallised": false, "strongest_bragg_peak_of_the_cations": 0.196, "mean_atom_of_the_channel_faces": {"bonds_to_insulator_anions": 2.625, "bonds_to_insulator_cations": 0.062, "bonds_along_the_face": 0.0, "share_with_under_four_bonds": 0.0}, "largest_force_left_ev_angstrom": 0.24, "quench_ps": 14.7, "structure_from_learned_potential": {"lattice_angstrom": [[13.113, 0.0, 0.0], [0.0, 13.113, 0.0], [0.0, 0.0, 38.85]], "sites_fractional": [["In", 0.0518, 0.0135, 0.4319], ["In", 0.2334, 0.2468, 0.4248], ["In", 0.9981, 0.5308, 0.4233], ["In", 0.2251, 0.7189, 0.4178], ["In", 0.5027, 0.0269, 0.4242], ["In", 0.7497, 0.2234, 0.4211], ["In", 0.5563, 0.5245, 0.4203], ["In", 0.7224, 0.7321, 0.4332], ["Sb", 0.1164, 0.3828, 0.3839], ["Sb", 0.3635, 0.1281, 0.3791], ["Sb", 0.1262, 0.8772, 0.3796], ["Sb", 0.3782, 0.6094, 0.3801], ["Sb", 0.6396, 0.3713, 0.3748], ["Sb", 0.8913, 0.1094, 0.3829], ["Sb", 0.6285, 0.8815, 0.385], ["Sb", 0.8589, 0.6348, 0.3797], ["In", 0.9952, 0.2497, 0.3396], ["In", 0.251, 0.9984, 0.3364], ["In", 0.9949, 0.7494, 0.3383], ["In", 0.2477, 0.4957, 0.3378], ["In", 0.4985, 0.2519, 0.3382], ["In", 0.7534, 0.9993, 0.3393], ["In", 0.5003, 0.7525, 0.3409], ["In", 0.7544, 0.5029, 0.3355], ["Sb", 0.125, 0.125, 0.2953], ["Sb", 0.375, 0.375, 0.2953], ["Sb", 0.125, 0.625, 0.2953], ["Sb", 0.375, 0.875, 0.2953], ["Sb", 0.625, 0.125, 0.2953], ["Sb", 0.875, 0.375, 0.2953], ["Sb", 0.625, 0.625, 0.2953], ["Sb", 0.875, 0.875, 0.2953], ["In", 0.0, 0.0, 0.2531], ["In", 0.25, 0.25, 0.2531], ["In", 0.0, 0.5, 0.2531], ["In", 0.25, 0.75, 0.2531], ["In", 0.5, 0.0, 0.2531], ["In", 0.75, 0.25, 0.2531], ["In", 0.5, 0.5, 0.2531], ["In", 0.75, 0.75, 0.2531], ["Sb", 0.125, 0.375, 0.211], ["Sb", 0.375, 0.125, 0.211], ["Sb", 0.125, 0.875, 0.211], ["Sb", 0.375, 0.625, 0.211], ["Sb", 0.625, 0.375, 0.211], ["Sb", 0.875, 0.125, 0.211], ["Sb", 0.625, 0.875, 0.211], ["Sb", 0.875, 0.625, 0.211], ["In", 0.0, 0.25, 0.1688], ["In", 0.25, 0.0, 0.1688], ["In", 0.0, 0.75, 0.1688], ["In", 0.25, 0.5, 0.1688], ["In", 0.5, 0.25, 0.1688], ["In", 0.75, 0.0, 0.1688], ["In", 0.5, 0.75, 0.1688], ["In", 0.75, 0.5, 0.1688], ["Sb", 0.125, 0.125, 0.1266], ["Sb", 0.375, 0.375, 0.1266], ["Sb", 0.125, 0.625, 0.1266], ["Sb", 0.375, 0.875, 0.1266], ["Sb", 0.625, 0.125, 0.1266], ["Sb", 0.875, 0.375, 0.1266], ["Sb", 0.625, 0.625, 0.1266], ["Sb", 0.875, 0.875, 0.1266], ["In", 0.9962, 0.0032, 0.0855], ["In", 0.2463, 0.2543, 0.0847], ["In", 0.0041, 0.5028, 0.0829], ["In", 0.2318, 0.7656, 0.0844], ["In", 0.4974, 0.9996, 0.084], ["In", 0.7525, 0.2478, 0.0862], ["In", 0.4932, 0.5082, 0.0862], ["In", 0.7463, 0.7504, 0.0831], ["Sb", 0.1524, 0.4002, 0.0425], ["Sb", 0.3625, 0.1224, 0.0424], ["Sb", 0.1027, 0.8831, 0.0383], ["Sb", 0.3671, 0.6392, 0.0477], ["Sb", 0.6302, 0.3836, 0.0497], ["Sb", 0.8942, 0.1468, 0.0443], ["Sb", 0.6292, 0.8862, 0.0414], ["Sb", 0.8761, 0.6296, 0.0397], ["In", 0.015, 0.29, 0.0032], ["In", 0.1928, 0.0518, 0.0023], ["In", 0.9432, 0.7886, 0.9946], ["In", 0.298, 0.5175, 0.9929], ["In", 0.5227, 0.237, 0.0142], ["In", 0.7615, 0.0283, 0.006], ["In", 0.4817, 0.7686, 0.0059], ["In", 0.7799, 0.4674, 0.005], ["O", 0.9678, 0.2602, 0.9181], ["O", 0.4613, 0.0808, 0.6315], ["O", 0.3207, 0.5673, 0.8912], ["O", 0.3752, 0.2806, 0.4488], ["O", 0.5695, 0.1558, 0.9066], ["O", 0.7159, 0.7865, 0.4849], ["O", 0.5572, 0.3986, 0.4548], ["O", 0.6204, 0.0398, 0.6915], ["O", 0.5219, 0.2394, 0.9606], ["O", 0.5259, 0.8296, 0.8082], ["Nb", 0.1893, 0.8376, 0.8257], ["O", 0.4014, 0.7676, 0.9032], ["O", 0.8064, 0.7066, 0.7653], ["Nb", 0.5094, 0.2678, 0.4595], ["Nb", 0.7762, 0.147, 0.5895], ["Nb", 0.3864, 0.0755, 0.5159], ["Nb", 0.8334, 0.8639, 0.7742], ["O", 0.5551, 0.2568, 0.5055], ["Nb", 0.7802, 0.7539, 0.8623], ["Nb", 0.4923, 0.7971, 0.8551], ["O", 0.0464, 0.0828, 0.7304], ["O", 0.7755, 0.1819, 0.476], ["Nb", 0.7547, 0.4672, 0.8474], ["Nb", 0.1569, 0.9605, 0.9119], ["O", 0.9207, 0.7265, 0.8753], ["O", 0.3907, 0.9424, 0.5291], ["O", 0.8927, 0.7808, 0.4425], ["O", 0.6772, 0.477, 0.9644], ["O", 0.422, 0.1204, 0.6985], ["Nb", 0.4556, 0.7637, 0.4682], ["Nb", 0.44, 0.9138, 0.9308], ["O", 0.4417, 0.7024, 0.5842], ["Nb", 0.0275, 0.2352, 0.7385], ["O", 0.7077, 0.5656, 0.4493], ["O", 0.7781, 0.0058, 0.5944], ["O", 0.3105, 0.96, 0.9055], ["Nb", 0.4868, 0.9456, 0.7821], ["O", 0.709, 0.3541, 0.5873], ["Nb", 0.3346, 0.026, 0.7105], ["O", 0.3599, 0.8934, 0.596], ["O", 0.8022, 0.0026, 0.7751], ["O", 0.4368, 0.0274, 0.8164], ["O", 0.4691, 0.7561, 0.516], ["O", 0.0896, 0.5566, 0.985], ["O", 0.7806, 0.8603, 0.8977], ["O", 0.7373, 0.576, 0.7091], ["Nb", 0.302, 0.4142, 0.8993], ["Nb", 0.4417, 0.9211, 0.6325], ["O", 0.1054, 0.293, 0.6313], ["O", 0.5844, 0.9311, 0.611], ["O", 0.5343, 0.3741, 0.5617], ["O", 0.31, 0.3041, 0.5945], ["Nb", 0.8376, 0.4045, 0.7783], ["Nb", 0.9924, 0.2063, 0.645], ["O", 0.5431, 0.6123, 0.6676], ["O", 0.665, 0.1844, 0.559], ["O", 0.7489, 0.6156, 0.8613], ["Nb", 0.5497, 0.5311, 0.9562], ["Nb", 0.0384, 0.7479, 0.9033], ["Nb", 0.8743, 0.3512, 0.9284], ["O", 0.096, 0.3533, 0.9572], ["O", 0.805, 0.3659, 0.4404], ["O", 0.7487, 0.8707, 0.7308], ["O", 0.965, 0.8251, 0.7942], ["Nb", 0.5922, 0.3906, 0.6105], ["O", 0.1734, 0.7547, 0.7856], ["O", 0.9148, 0.5246, 0.4716], ["Nb", 0.0606, 0.799, 0.7573], ["O", 0.5901, 0.1806, 0.4311], ["O", 0.6033, 0.4807, 0.8437], ["O", 0.9703, 0.2515, 0.6913], ["O", 0.0768, 0.1787, 0.7868], ["Nb", 0.7224, 0.039, 0.7322], ["Nb", 0.7114, 0.8773, 0.6058], ["O", 0.1882, 0.3317, 0.8951], ["O", 0.1277, 0.6159, 0.9126], ["Nb", 0.611, 0.2994, 0.7374], ["O", 0.7256, 0.3873, 0.75], ["O", 0.3306, 0.8532, 0.8337], ["O", 0.4558, 0.0993, 0.4753], ["O", 0.9533, 0.4786, 0.929], ["O", 0.1748, 0.9691, 0.9583], ["O", 0.4492, 0.4635, 0.9801], ["O", 0.3232, 0.7292, 0.4597], ["O", 0.3793, 0.1306, 0.8806], ["Nb", 0.5349, 0.6707, 0.6196], ["O", 0.9841, 0.8951, 0.6728], ["Nb", 0.1642, 0.2176, 0.5932], ["O", 0.656, 0.7309, 0.6099], ["Nb", 0.0786, 0.9893, 0.6964], ["O", 0.1336, 0.8768, 0.7235], ["O", 0.2475, 0.465, 0.9432], ["Nb", 0.3375, 0.0115, 0.8559], ["Nb", 0.0896, 0.5019, 0.9439], ["O", 0.8637, 0.7265, 0.6921], ["Nb", 0.8541, 0.8714, 0.6904], ["O", 0.1027, 0.1689, 0.9786], ["O", 0.2589, 0.7613, 0.5442], ["O", 0.5269, 0.2735, 0.7697], ["O", 0.2533, 0.1122, 0.5097], ["O", 0.8967, 0.5034, 0.7473], ["O", 0.8031, 0.4058, 0.8876], ["Nb", 0.4802, 0.5274, 0.8611], ["O", 0.807, 0.9786, 0.514], ["O", 0.1513, 0.2519, 0.5462], ["O", 0.9928, 0.203, 0.5], ["O", 0.7504, 0.355, 0.8172], ["O", 0.8339, 0.899, 0.9794], ["Nb", 0.7868, 0.4657, 0.4711], ["O", 0.8561, 0.5074, 0.8156], ["O", 0.543, 0.6577, 0.9739], ["O", 0.0864, 0.6587, 0.4455], ["Nb", 0.3953, 0.1984, 0.5991], ["O", 0.2715, 0.1215, 0.6052], ["O", 0.5537, 0.4386, 0.7202], ["Nb", 0.7293, 0.8658, 0.9423], ["O", 0.19, 0.9598, 0.8596], ["O", 0.7067, 0.1771, 0.7396], ["O", 0.934, 0.7749, 0.5127], ["O", 0.619, 0.7703, 0.8698], ["Nb", 0.1453, 0.2247, 0.933], ["Nb", 0.6237, 0.5168, 0.6896], ["O", 0.4326, 0.1542, 0.5546], ["O", 0.8674, 0.2157, 0.6208], ["O", 0.021, 0.0794, 0.6603], ["Nb", 0.4311, 0.1828, 0.9228], ["O", 0.7563, 0.8203, 0.5613], ["O", 0.4368, 0.0528, 0.9465], ["O", 0.0298, 0.8945, 0.9035], ["O", 0.5807, 0.8882, 0.9375], ["O", 0.5462, 0.6786, 0.4432], ["Nb", 0.8726, 0.1138, 0.4994], ["O", 0.0084, 0.6812, 0.739], ["O", 0.2802, 0.1996, 0.9425], ["O", 0.5988, 0.999, 0.7625], ["O", 0.1428, 0.1316, 0.4514], ["O", 0.1308, 0.9457, 0.7941], ["Nb", 0.5696, 0.1389, 0.6626], ["O", 0.3736, 0.9309, 0.6739], ["O", 0.2604, 0.0894, 0.7495], ["O", 0.7304, 0.4045, 0.5129], ["O", 0.7208, 0.0371, 0.9496], ["O", 0.1757, 0.3188, 0.4754], ["O", 0.1192, 0.1044, 0.908], ["O", 0.7727, 0.8684, 0.6482], ["O", 0.0809, 0.8755, 0.4638], ["O", 0.4522, 0.6553, 0.8431], ["O", 0.5033, 0.2786, 0.6242], ["O", 0.6519, 0.1513, 0.9977], ["O", 0.6724, 0.1532, 0.6306], ["Nb", 0.1358, 0.2091, 0.4981], ["O", 0.8591, 0.1486, 0.5501], ["O", 0.5486, 0.5269, 0.6064], ["Nb", 0.6413, 0.3145, 0.5393], ["O", 0.4721, 0.9308, 0.8749], ["O", 0.6569, 0.425, 0.6542], ["O", 0.7295, 0.739, 0.9548], ["O", 0.393, 0.9331, 0.7463], ["O", 0.9375, 0.8802, 0.7363], ["O", 0.2595, 0.1037, 0.8252], ["O", 0.309, 0.6552, 0.9608], ["O", 0.3826, 0.426, 0.8548], ["O", 0.8789, 0.3605, 0.9803], ["O", 0.2079, 0.0332, 0.6838], ["O", 0.7778, 0.8212, 0.821], ["O", 0.5773, 0.2517, 0.6911], ["O", 0.1331, 0.3083, 0.7336], ["O", 0.4713, 0.8942, 0.4539], ["O", 0.4818, 0.7885, 0.6441], ["Nb", 0.6548, 0.1647, 0.9463], ["Nb", 0.8036, 0.8398, 0.5167], ["Nb", 0.1753, 0.0827, 0.7875], ["O", 0.8265, 0.023, 0.7002], ["O", 0.1885, 0.7985, 0.918], ["O", 0.9843, 0.7356, 0.9465], ["Nb", 0.004, 0.7635, 0.4684], ["O", 0.4041, 0.3314, 0.9148], ["O", 0.7517, 0.2611, 0.9363], ["O", 0.0534, 0.1382, 0.5982], ["O", 0.5215, 0.5334, 0.9077], ["Nb", 0.8618, 0.6352, 0.731], ["O", 0.1264, 0.7556, 0.8564], ["Nb", 0.3785, 0.8032, 0.5533], ["O", 0.9362, 0.0343, 0.467], ["O", 0.3976, 0.8555, 0.9709], ["O", 0.9275, 0.3006, 0.7688], ["Nb", 0.2845, 0.688, 0.917]]}, "structure_after_r2scan": {"lattice_angstrom": [[13.113, 0.0, 0.0], [0.0, 13.113, 0.0], [0.0, 0.0, 38.85]], "sites_fractional": [["In", 0.059, 0.0011, 0.4304], ["In", 0.2337, 0.2401, 0.4243], ["In", 0.0036, 0.5258, 0.4231], ["In", 0.2327, 0.7146, 0.4162], ["In", 0.5121, 0.0242, 0.4246], ["In", 0.7493, 0.2131, 0.4211], ["In", 0.5597, 0.5173, 0.4186], ["In", 0.7263, 0.7227, 0.4295], ["Sb", 0.1175, 0.3785, 0.3839], ["Sb", 0.3663, 0.1222, 0.38], ["Sb", 0.1322, 0.871, 0.378], ["Sb", 0.3815, 0.6021, 0.3797], ["Sb", 0.6429, 0.364, 0.3746], ["Sb", 0.8939, 0.103, 0.3828], ["Sb", 0.6324, 0.8802, 0.3839], ["Sb", 0.8628, 0.6282, 0.3795], ["In", 0.9926, 0.2475, 0.3399], ["In", 0.2521, 0.9988, 0.3359], ["In", 0.9945, 0.7493, 0.3382], ["In", 0.2457, 0.4934, 0.3375], ["In", 0.4962, 0.2493, 0.3384], ["In", 0.754, 1.0, 0.3387], ["In", 0.4999, 0.7524, 0.3411], ["In", 0.7522, 0.4998, 0.3351], ["Sb", 0.125, 0.125, 0.2953], ["Sb", 0.375, 0.375, 0.2953], ["Sb", 0.125, 0.625, 0.2953], ["Sb", 0.375, 0.875, 0.2953], ["Sb", 0.625, 0.125, 0.2953], ["Sb", 0.875, 0.375, 0.2953], ["Sb", 0.625, 0.625, 0.2953], ["Sb", 0.875, 0.875, 0.2953], ["In", 0.0, 0.0, 0.2531], ["In", 0.25, 0.25, 0.2531], ["In", 0.0, 0.5, 0.2531], ["In", 0.25, 0.75, 0.2531], ["In", 0.5, 0.0, 0.2531], ["In", 0.75, 0.25, 0.2531], ["In", 0.5, 0.5, 0.2531], ["In", 0.75, 0.75, 0.2531], ["Sb", 0.125, 0.375, 0.211], ["Sb", 0.375, 0.125, 0.211], ["Sb", 0.125, 0.875, 0.211], ["Sb", 0.375, 0.625, 0.211], ["Sb", 0.625, 0.375, 0.211], ["Sb", 0.875, 0.125, 0.211], ["Sb", 0.625, 0.875, 0.211], ["Sb", 0.875, 0.625, 0.211], ["In", 0.0, 0.25, 0.1688], ["In", 0.25, 0.0, 0.1688], ["In", 0.0, 0.75, 0.1688], ["In", 0.25, 0.5, 0.1688], ["In", 0.5, 0.25, 0.1688], ["In", 0.75, 0.0, 0.1688], ["In", 0.5, 0.75, 0.1688], ["In", 0.75, 0.5, 0.1688], ["Sb", 0.125, 0.125, 0.1266], ["Sb", 0.375, 0.375, 0.1266], ["Sb", 0.125, 0.625, 0.1266], ["Sb", 0.375, 0.875, 0.1266], ["Sb", 0.625, 0.125, 0.1266], ["Sb", 0.875, 0.375, 0.1266], ["Sb", 0.625, 0.625, 0.1266], ["Sb", 0.875, 0.875, 0.1266], ["In", 0.9978, 0.0018, 0.0845], ["In", 0.2482, 0.2523, 0.0844], ["In", 0.0075, 0.5003, 0.0825], ["In", 0.2349, 0.7619, 0.0838], ["In", 0.4982, 0.9988, 0.0839], ["In", 0.7569, 0.2435, 0.0854], ["In", 0.4968, 0.5052, 0.0859], ["In", 0.749, 0.748, 0.0828], ["Sb", 0.1582, 0.3991, 0.0412], ["Sb", 0.3655, 0.1213, 0.0406], ["Sb", 0.1047, 0.8785, 0.0369], ["Sb", 0.3705, 0.6354, 0.0461], ["Sb", 0.6321, 0.3782, 0.048], ["Sb", 0.8948, 0.1409, 0.0408], ["Sb", 0.6298, 0.8837, 0.0406], ["Sb", 0.8769, 0.624, 0.0382], ["In", 0.0238, 0.2842, 0.0016], ["In", 0.2002, 0.0424, 0.0004], ["In", 0.9506, 0.7793, 0.993], ["In", 0.3063, 0.5154, 0.9904], ["In", 0.5279, 0.2308, 0.0116], ["In", 0.7631, 0.0162, 0.003], ["In", 0.4864, 0.7637, 0.0045], ["In", 0.7831, 0.4589, 0.0037], ["O", 0.9785, 0.2584, 0.917], ["O", 0.4745, 0.0664, 0.625], ["O", 0.3298, 0.5639, 0.8872], ["O", 0.3711, 0.2708, 0.451], ["O", 0.5803, 0.1545, 0.9038], ["O", 0.7256, 0.7593, 0.4828], ["O", 0.5483, 0.3911, 0.4521], ["O", 0.634, 0.0313, 0.6862], ["O", 0.5283, 0.2357, 0.9579], ["O", 0.5368, 0.8256, 0.8044], ["Nb", 0.2045, 0.8312, 0.8234], ["O", 0.4153, 0.7638, 0.8993], ["O", 0.8219, 0.6963, 0.7628], ["Nb", 0.5059, 0.2614, 0.4608], ["Nb", 0.7922, 0.1194, 0.5886], ["Nb", 0.384, 0.0574, 0.5143], ["Nb", 0.8508, 0.8525, 0.7711], ["O", 0.5535, 0.2617, 0.5068], ["Nb", 0.7952, 0.7527, 0.8603], ["Nb", 0.5045, 0.7933, 0.8517], ["O", 0.0588, 0.0678, 0.7288], ["O", 0.7801, 0.1604, 0.4745], ["Nb", 0.7653, 0.4654, 0.8462], ["Nb", 0.169, 0.9585, 0.9087], ["O", 0.9349, 0.7244, 0.873], ["O", 0.3872, 0.92, 0.5234], ["O", 0.9084, 0.7804, 0.4399], ["O", 0.6864, 0.4735, 0.9616], ["O", 0.4337, 0.1156, 0.6909], ["Nb", 0.4723, 0.7644, 0.4668], ["Nb", 0.4513, 0.9085, 0.9279], ["O", 0.44, 0.6878, 0.5831], ["Nb", 0.0367, 0.2217, 0.7368], ["O", 0.7088, 0.5508, 0.4462], ["O", 0.7796, 0.9793, 0.5949], ["O", 0.3231, 0.954, 0.9019], ["Nb", 0.5029, 0.9423, 0.7784], ["O", 0.6875, 0.3905, 0.5826], ["Nb", 0.3493, 0.0207, 0.7064], ["O", 0.3646, 0.8818, 0.5915], ["O", 0.8233, 0.9919, 0.7693], ["O", 0.4534, 0.0219, 0.813], ["O", 0.4755, 0.7355, 0.5143], ["O", 0.1095, 0.5543, 0.9822], ["O", 0.7948, 0.8664, 0.8927], ["O", 0.7441, 0.5645, 0.7085], ["Nb", 0.3112, 0.4102, 0.8958], ["Nb", 0.4467, 0.9161, 0.627], ["O", 0.1167, 0.2788, 0.6301], ["O", 0.5886, 0.9047, 0.607], ["O", 0.5176, 0.3182, 0.5691], ["O", 0.3168, 0.3006, 0.5895], ["Nb", 0.8467, 0.3906, 0.778], ["Nb", 0.007, 0.1882, 0.6434], ["O", 0.543, 0.5993, 0.6693], ["O", 0.7016, 0.1934, 0.5558], ["O", 0.7634, 0.6141, 0.8594], ["Nb", 0.5605, 0.532, 0.9545], ["Nb", 0.0527, 0.7429, 0.9015], ["Nb", 0.8841, 0.3486, 0.9273], ["O", 0.1099, 0.3488, 0.9561], ["O", 0.8054, 0.3524, 0.4416], ["O", 0.7653, 0.8562, 0.7273], ["O", 0.9821, 0.8161, 0.7908], ["Nb", 0.5751, 0.3851, 0.612], ["O", 0.1873, 0.7436, 0.7838], ["O", 0.9162, 0.5171, 0.4698], ["Nb", 0.077, 0.7815, 0.7545], ["O", 0.5901, 0.1754, 0.432], ["O", 0.6155, 0.4782, 0.8413], ["O", 0.9797, 0.2318, 0.689], ["O", 0.092, 0.1691, 0.7838], ["Nb", 0.7387, 0.0258, 0.7273], ["Nb", 0.7155, 0.8474, 0.6041], ["O", 0.1976, 0.3283, 0.8927], ["O", 0.1405, 0.6118, 0.9101], ["Nb", 0.6237, 0.2807, 0.7342], ["O", 0.733, 0.3709, 0.7513], ["O", 0.3455, 0.8456, 0.8306], ["O", 0.4555, 0.0916, 0.4751], ["O", 0.968, 0.4745, 0.9278], ["O", 0.1874, 0.9651, 0.955], ["O", 0.4597, 0.4636, 0.9775], ["O", 0.3394, 0.7542, 0.4537], ["O", 0.3902, 0.1257, 0.8772], ["Nb", 0.524, 0.6593, 0.6215], ["O", 0.9968, 0.8794, 0.6686], ["Nb", 0.1762, 0.2077, 0.591], ["O", 0.65, 0.7048, 0.6098], ["Nb", 0.0887, 0.9704, 0.6956], ["O", 0.1496, 0.8559, 0.7199], ["O", 0.2621, 0.4597, 0.9401], ["Nb", 0.353, 0.0079, 0.8531], ["Nb", 0.1039, 0.4964, 0.9416], ["O", 0.8811, 0.7072, 0.6897], ["Nb", 0.8685, 0.8522, 0.6868], ["O", 0.1136, 0.1631, 0.9763], ["O", 0.2633, 0.7379, 0.5395], ["O", 0.537, 0.2315, 0.7623], ["O", 0.2521, 0.1009, 0.5087], ["O", 0.9045, 0.4871, 0.745], ["O", 0.8159, 0.4075, 0.8866], ["Nb", 0.4919, 0.5247, 0.8592], ["O", 0.8028, 0.9548, 0.5103], ["O", 0.1537, 0.2431, 0.5447], ["O", 0.9934, 0.1818, 0.4993], ["O", 0.7678, 0.3453, 0.8186], ["O", 0.8333, 0.8814, 0.9766], ["Nb", 0.788, 0.4572, 0.4703], ["O", 0.8599, 0.5049, 0.8118], ["O", 0.5588, 0.6583, 0.9729], ["O", 0.0954, 0.6515, 0.4434], ["Nb", 0.4102, 0.2022, 0.5941], ["O", 0.2881, 0.1182, 0.601], ["O", 0.5632, 0.4207, 0.7206], ["Nb", 0.7395, 0.8554, 0.937], ["O", 0.2038, 0.9554, 0.8559], ["O", 0.7287, 0.1635, 0.7344], ["O", 0.9409, 0.764, 0.5108], ["O", 0.6326, 0.7689, 0.8657], ["Nb", 0.1565, 0.2205, 0.9317], ["Nb", 0.6278, 0.5054, 0.6902], ["O", 0.4397, 0.13, 0.5517], ["O", 0.88, 0.1906, 0.6185], ["O", 0.0381, 0.0625, 0.6585], ["Nb", 0.4436, 0.1802, 0.9205], ["O", 0.7609, 0.7938, 0.5603], ["O", 0.4479, 0.0478, 0.943], ["O", 0.0441, 0.8903, 0.9005], ["O", 0.5917, 0.8807, 0.934], ["O", 0.5532, 0.6755, 0.4396], ["Nb", 0.8755, 0.0896, 0.4975], ["O", 0.0221, 0.6639, 0.7374], ["O", 0.2917, 0.1959, 0.94], ["O", 0.6179, 0.9889, 0.7581], ["O", 0.1455, 0.1221, 0.45], ["O", 0.1503, 0.9368, 0.7897], ["Nb", 0.5774, 0.1297, 0.6581], ["O", 0.3826, 0.9267, 0.6693], ["O", 0.2755, 0.0875, 0.7447], ["O", 0.7245, 0.4006, 0.5117], ["O", 0.731, 0.0321, 0.9465], ["O", 0.1672, 0.3097, 0.4739], ["O", 0.1322, 0.1011, 0.9049], ["O", 0.7815, 0.8372, 0.6457], ["O", 0.0967, 0.8669, 0.4628], ["O", 0.465, 0.6515, 0.8403], ["O", 0.4972, 0.2641, 0.6304], ["O", 0.6565, 0.1453, 0.9943], ["O", 0.6753, 0.1436, 0.6233], ["Nb", 0.1354, 0.1976, 0.4968], ["O", 0.8733, 0.1068, 0.5497], ["O", 0.5095, 0.5061, 0.6095], ["Nb", 0.6436, 0.3118, 0.5411], ["O", 0.4855, 0.9281, 0.8714], ["O", 0.6553, 0.4186, 0.6532], ["O", 0.7422, 0.7238, 0.9407], ["O", 0.4098, 0.9313, 0.742], ["O", 0.9553, 0.8664, 0.732], ["O", 0.2761, 0.0944, 0.8202], ["O", 0.3255, 0.6506, 0.9572], ["O", 0.3959, 0.4237, 0.8519], ["O", 0.888, 0.3588, 0.9786], ["O", 0.217, 0.0178, 0.683], ["O", 0.7953, 0.8153, 0.8179], ["O", 0.6022, 0.2396, 0.6873], ["O", 0.1398, 0.2965, 0.7296], ["O", 0.5145, 0.8926, 0.4572], ["O", 0.4779, 0.7776, 0.6425], ["Nb", 0.6661, 0.1591, 0.9438], ["Nb", 0.8076, 0.8173, 0.515], ["Nb", 0.1916, 0.0739, 0.783], ["O", 0.8392, 0.0038, 0.6938], ["O", 0.2015, 0.7938, 0.9153], ["O", 0.9964, 0.7335, 0.9443], ["Nb", 0.0151, 0.7582, 0.4669], ["O", 0.4142, 0.3263, 0.9104], ["O", 0.7628, 0.256, 0.9344], ["O", 0.069, 0.1231, 0.5967], ["O", 0.53, 0.5332, 0.9058], ["Nb", 0.8734, 0.6192, 0.7291], ["O", 0.1409, 0.7505, 0.854], ["Nb", 0.3808, 0.7837, 0.5498], ["O", 0.9407, 0.013, 0.4652], ["O", 0.4076, 0.8497, 0.9674], ["O", 0.9376, 0.288, 0.7668], ["Nb", 0.2979, 0.6839, 0.9138]]}, "definitions": "The barrier for holes is the channel's valence edge less the insulator's, and that for electrons is the insulator's conduction edge less the channel's. By our own rule, the glass's valence edge passes over one filled level for every 20 anions, which in oxides usually puts it 0.2 to 0.7 eV under the highest, and with nitrogen can put it further. Its conduction edge passes over up to as many empty levels that are spread over fewer than ten atoms.", "notes_on_the_results": {"caveats": ["The channel has next to no gap in this calculation, and any that the real one has would lower the barrier for electrons."]}, "run_times": ["r²SCAN and HSE06 on the channel's crystal in our DFT code (8 atoms): 59 s on 16 vCPUs (AMD EPYC).", "melt, quench and vibrations of the glass with PET-MAD, 6 runs (98 atoms): 1,696 to 1,790 s each on 4 vCPUs (Intel Xeon).", "r²SCAN relaxation of the glass in our DFT code, 6 runs (98 atoms): 217 to 749 s each on 16 vCPUs (AMD EPYC, Intel Xeon).", "levels of the glass in our DFT code, once with HSE06 and twice with dielectric-dependent PBE0, 6 runs (98 atoms): 242 to 459 s each on 16 vCPUs (AMD EPYC).", "melt and quench of the insulator on the channel with PET-MAD, 10 runs (275 atoms): 759 to 1,732 s each on 16 vCPUs (AMD EPYC, Intel Xeon).", "r²SCAN relaxation of the stack in our DFT code, 10 runs (275 atoms): 591 to 1,367 s each on 16 vCPUs (AMD EPYC, Intel Xeon)."]}